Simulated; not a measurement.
{"formula": "Ba6PtAu", "space_group": "P-31c", "property": "relaxed structure and formation energy", "method": {"name": "r²SCAN", "program": "our DFT code", "known_error": "On alloys and other crystals with few anions or none in our tests, it missed measured formation enthalpies by 0.05 eV per atom and volumes by 1.5% on average. Its competing phases and elements may have used any of our builds. Put on one zero, their energies agreed within 0.13 meV per atom in nine of ten, but about one magnetic run in fifty ended in another state."}, "notes": ["A learned potential took the relaxation's first steps, and DFT finished it. No distortion of lower symmetry was looked for, except any that an order of spins or orbitals brings, so the crystal may be unstable against one.", "The values with spin–orbit coupling rest on a further run, with no atom moved and the spins started along c. All the others leave it out. In our tests on six compounds, our DFT code and VASP differed by 0.01 eV per atom on average in the coupling's effect on the formation energy.", "The hull is built from a list of measured and predicted phases of these elements, in the same method. Most of those were relaxed by a learned potential and then loosely by DFT, which in a few left the potential's cell as it was.", "In our tests the cohesive energies of 22 transition metals missed by 0.4 eV per atom on average, and a compound carries its elements' errors in proportion.", "The states at the Fermi level are averaged over about 0.1 eV.", "The formation energy is relative to bcc Ba, fcc Pt and fcc Au.", "Our list of phases has no other structure of this formula, so none was compared."], "caution": "Some of these results are doubtful; see the notes after them.", "structure": {"cell": {"a": 7.953, "c": 15.173}, "sites": [["Ba", "12i", 0.0059, 0.3246, 0.1213], ["Pt", "2b", 0, 0, 0], ["Au", "2c", "1/3", "2/3", 0.25]], "relaxed_in": "r²SCAN", "before_relaxation": {"source": "a calculated one from the Alexandria database", "space_group": "P-31c", "cell": {"a": 7.963, "c": 15.206}, "sites": [["Ba", "12i", 0.0026, 0.324, 0.1219], ["Pt", "2b", 0, 0, 0], ["Au", "2c", "1/3", "2/3", 0.25]]}}, "values": {"formation_energy_eV_per_atom": -0.501, "energy_above_hull_meV_per_atom": 7, "cohesive_energy_eV_per_atom": 3.17, "band_gap_eV": 0.0, "states_at_fermi_level_per_eV_per_atom": 0.68, "unenhanced_sommerfeld_coefficient_mJ_per_K2_per_mol_of_atoms": 1.61, "density_g_per_cm3": 4.86, "volume_Å3_per_atom": 51.94, "magnetic_order": "ferromagnetic", "kind_of_order_is_decided_in_this_method": true, "net_moment_μB_per_formula_unit": 0.5, "formation_energy_with_spin_orbit_eV_per_atom": -0.482, "band_gap_with_spin_orbit_eV": 0.0, "states_at_fermi_level_with_spin_orbit_per_eV_per_atom": 0.7, "dimensions_of_bonding": 3, "is_polar": false, "nearest_neighbours_Å": {"Ba–Pt": 3.15, "Ba–Au": 3.3}, "neighbours": {"Ba": "1 Pt at 3.15 Å and 1 Au at 3.30 Å (Pt–Ba–Au 135°)", "Pt": "6 Ba at 3.15 Å [octahedron]", "Au": "6 Ba at 3.30 Å [octahedron]"}, "lowest_mixture_of_other_formulas": [{"formula": "Ba3Au", "space_group": "P6_322", "share_of_atoms": 0.5, "formation_energy_eV_per_atom": -0.436, "structure_is_from": "our own calculations"}, {"formula": "Ba3Pt", "space_group": "R-3", "share_of_atoms": 0.5, "formation_energy_eV_per_atom": -0.579, "structure_is_from": "our own calculations"}], "energy_above_that_mixture_meV_per_atom": 7}, "notes_on_the_results": {"notes": ["The relaxed crystal is itself among the listed phases, one from Alexandria.", "DFT often gives a metal weak moments that the real one lacks, so this one's may not be real."]}, "run_times": {"relaxation_and_ground_state": ["The learned potential PET-MAD, first guess at the structure, which DFT may not use (16 atoms): 16 s on 4 vCPUs (AMD EPYC).", "Our DFT code, r²SCAN single point, 8 runs: from 13 s (16 atoms, 48 k-points, light settings) to 3.1 min (16 atoms, 18 k-points, spin-polarised) on 4 vCPUs, summing to 13 min.", "Our DFT code, r²SCAN single point (16 atoms, 48 k-points, spin-polarised, light settings): 11 s on 16 vCPUs (AMD EPYC).", "Our DFT code, r²SCAN relaxation, 2 runs (16 atoms): 3 s (150 k-points, 2 steps) and 6 s (75 k-points, spin-polarised, 5 steps) on one H100 GPU.", "Our DFT code, r²SCAN relaxation (16 atoms, 150 k-points, spin-polarised, 2 steps): 67 s on 16 vCPUs (AMD EPYC).", "Our DFT code, r²SCAN relaxation (16 atoms, 75 k-points, 4 steps): 32 s on 4 vCPUs (AMD EPYC 9R45).", "Our DFT code, r²SCAN single point with band energies (16 atoms, 150 k-points, bands at 54 k-points, spin-polarised): 8.0 min on 4 vCPUs (Intel Xeon 6975P-C).", "Our DFT code, r²SCAN single point with density of states (16 atoms, 32 k-points, 256-point k-mesh for the density of states, spin-polarised): 4.2 min on 4 vCPUs (Intel Xeon Platinum 8223CL).", "Our DFT code, r²SCAN+SOC single point with density of states (16 atoms, 32 k-points, 256-point k-mesh for the density of states): 9 s on one H100 GPU.", "Together these used 2.0 vCPU-hours and 18 s of an H100."]}}